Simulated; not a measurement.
{"formula": "V3OF11", "space_group": "P-1", "property": "band gap", "method": {"name": "HSE06, without phonons or spin–orbit coupling", "program": "dft", "known_error": "In our tests on seven magnetic oxides of Ti or V, HSE06's gap was 0.9 to 2.2 eV wider than the measured one."}, "notes": ["Excitations within a partly filled d shell can absorb light far below this gap.", "Coordinates of k are in the reciprocal axes of the conventional cell.", "The remaining notes are on the crystal's structure and ground state.", "r²SCAN+U+rVV10 can choose the wrong magnetic order, or give one to a crystal that really has none.", "A U can give moments to a compound with one d electron that really has none, as it does the metal SrVO₃, and VO₂, whose ions really pair."], "caution": "The crystal's structure or ground state is in some doubt; see the notes after the results.", "values": {"band_gap_eV": 3.54, "gap_type": "direct", "valence_top_at": "zone-boundary point k = (0.5, 0.5, 0.5)", "conduction_bottom_at": "zone-boundary point k = (0.5, 0.5, 0.5)", "least_direct_gap_eV": 3.54, "sizes_of_the_largest_moments_within_atomic_spheres_μB": {"V": 0.75}}, "structure": {"cell": {"a": 4.958, "b": 5.349, "c": 13.878, "alpha": 81.51, "beta": 89.98, "gamma": 89.57}, "sites": [["V", "1a", 0, 0, 0], ["V", "1e", 0.5, 0.5, 0], ["V", "2i", 0.0217, 0.6932, 0.6689], ["V", "2i", 0.464, 0.7766, 0.3378], ["O", "2i", 0.299, 0.5201, 0.3671], ["F", "2i", 0.12, 0.0193, 0.8822], ["F", "2i", 0.1241, 0.3568, 0.2169], ["F", "2i", 0.1157, 0.6887, 0.5491], ["F", "2i", 0.1807, -0.0004, 0.3672], ["F", "2i", 0.1901, 0.6849, 0.0352], ["F", "2i", 0.2157, 0.3697, 0.702], ["F", "2i", 0.3097, 0.186, 0.0334], ["F", "2i", 0.3164, 0.8627, 0.7017], ["F", "2i", 0.378, 0.8632, 0.2165], ["F", "2i", 0.3806, 0.1832, 0.5534], ["F", "2i", 0.378, 0.5235, 0.8823]], "relaxed_in": "r²SCAN+U+rVV10 (U = 1 eV on V)", "starting_structure": "a calculated one from the Materials Project"}, "ground_state": {"method": "r²SCAN+U+rVV10", "program": "dft", "energy_above_hull_meV_per_atom": 13, "band_gap_eV": 1.8, "magnetic_order": "ferrimagnetic", "kind_of_order_is_decided_in_this_method": false}, "notes_on_the_results": {"notes": ["Both edges belong to the majority spin.", "The valence bands are as high at a point near k = (0.36, 0.4, 0.56), to within 0.01 eV.", "The remaining notes are on the crystal's structure and ground state.", "Another structure of this formula, one from the Materials Project in space group Pc, lies 7 meV per atom below the crystal.", "The magnetic order is undecided, since the lowest states are too close to rank with confidence."]}, "run_times": {"this_property": ["HSE06 single point with band energies (30 atoms, 24 k-points, bands at 6 k-points, spin-polarised): 91 s on 16 vCPUs (AMD EPYC)."]}}